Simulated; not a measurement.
{"formula": "Rb3NaNp2Se6", "space_group": "C2/m", "property": "Bader charges", "method": {"name": "r²SCAN+rVV10, with Bader's analysis of the density", "program": "our DFT code", "known_error": "In our tests on over 100 crystals, our DFT code's and VASP's mean charges of an element differed by 0.01 e in the median, and by about 0.3 e at most, in perchlorates, where our DFT code's match a calculation with all the electrons."}, "notes": ["A Bader charge is not an oxidation state: in a salt it's usually smaller, and in an alloy it also counts how the atoms share the space.", "Our own script averages the atoms' charges, and gives any maximum of the density on a bond between two like atoms of a non-metal or metalloid to those atoms.", "The values leave out spin–orbit coupling.", "The remaining notes are on the crystal's structure and ground state.", "A partly filled 5f shell has several states in r²SCAN, and a calculation can end in one that is up to 0.1 eV per atom above the lowest, with another gap and another ranking of the magnetic orders.", "The ground state's moments on neptunium are the spins alone, without the orbital moments that spin–orbit coupling brings. The real moments on neptunium, and their order, may be quite different, or they may vanish.", "r²SCAN puts the filled 5f levels of neptunium too high and the empty ones too low, so the real gap may be much wider than r²SCAN's.", "With spin–orbit coupling a gap in r²SCAN+rVV10 is usually too narrow, so it needn't be nearer the real one than the gap without.", "r²SCAN+rVV10 can choose the wrong magnetic order, or give one to a crystal that really has none."], "structure": {"cell": {"a": 7.402, "b": 12.816, "c": 8.212, "beta": 107.31}, "sites": [["Rb", "2a", 0, 0, 0], ["Rb", "4g", 0, 0.3439, 0], ["Na", "2d", 0, 0.5, 0.5], ["Np", "4h", 0, 0.1675, 0.5], ["Se", "4i", 0.21, 0, 0.6939], ["Se", "8j", 0.2452, 0.3214, 0.6999]], "relaxed_in": "r²SCAN+rVV10", "starting_structure": "a calculated one from the Alexandria database"}, "values": {"mean_charges_e": {"Rb": 0.79, "Na": 0.86, "Np": 1.94, "Se": -1.18}, "mean_basin_volumes_Å3": {"Rb": 28.6, "Na": 9.9, "Np": 20.6, "Se": 39.2}}, "ground_state": {"method": "r²SCAN+rVV10", "program": "our DFT code", "energy_above_hull_meV_per_atom": 0, "magnetic_order": "antiferromagnetic"}, "run_times": {"this_property": ["Our DFT code, r²SCAN+rVV10 single point with Bader charges (12 atoms, 5×5×5 k-mesh, spin-polarised): 82 s on 16 vCPUs (AMD EPYC)."]}}